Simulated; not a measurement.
{"formula": "SrAg2MnV2O8", "space_group": "C2/c", "property": "a calculation that gave no result", "of": {"calculation": "the vibrations' shifts with pressure"}, "method": {"name": "the vibrations' shifts with pressure, for the crystal as relaxed in r²SCAN+U (U = 1.7 eV on Mn and 1 eV on V)", "program": "dft"}, "notes": ["The remaining notes are on the crystal's structure and ground state.", "In our tests on oxides, the gap in r²SCAN with a U missed measured ones by 0.5 eV on average, and was about as often too wide as too narrow.", "r²SCAN+U can choose the wrong magnetic order, or give one to a crystal that really has none."], "caution": "Some of these results are doubtful; see the notes after them.", "structure": {"cell": {"a": 9.764, "b": 5.605, "c": 13.789, "beta": 90.55}, "sites": [["Ag", "8f", 0.1623, 0.4484, 0.0959], ["Sr", "4e", 0, 0.9169, 0.25], ["Mn", "4a", 0, 0, 0], ["V", "8f", 0.1735, 0.4607, 0.3696], ["O", "8f", 0.0724, 0.2088, 0.3812], ["O", "8f", 0.112, 0.308, 0.9401], ["O", "8f", 0.1589, 0.097, 0.5977], ["O", "8f", 0.1677, 0.4408, 0.7536]], "relaxed_in": "r²SCAN+U (U = 1.7 eV on Mn and 1 eV on V)", "starting_structure": "a measured one from the Crystallography Open Database"}, "ground_state": {"method": "r²SCAN+U", "program": "dft", "energy_above_hull_meV_per_atom": 23, "magnetic_order": "ferromagnetic", "kind_of_order_is_decided_in_this_method": false}, "notes_on_the_results": {"notes": ["No shifts with pressure are given, since the cell's shape doesn't follow smoothly.", "The remaining notes are on the crystal's structure and ground state.", "The magnetic order is undecided, since the lowest states are too close to rank with confidence."]}, "run_times": {"this_calculation": ["r²SCAN+U relaxation in a fixed cell, 9 runs (28 atoms, 120 k-points, spin-polarised): from 72 s (4 steps) to 7.7 min (7 steps) on 16 vCPUs (AMD EPYC), summing to 33 min."]}}